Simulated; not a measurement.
{"formula": "YAu2", "space_group": "I4/mmm", "property": "relaxed structure and ground state", "method": {"name": "PBE", "program": "VASP 6.6.1", "in_general": "The crystal is relaxed with density functional theory in VASP, a plane-wave PAW code, using PBE, a GGA functional, with spin. DFT starts from a learned potential's guess (PET-MAD or PET-OMat) where that lies near the starting structure, and from the starting structure too where the guess goes far. A few collinear magnetic orders are tried wherever a moment survives, and the relaxation keeps the starting symmetry unless such an order lowers it. All this is at 0 K, for perfectly ordered crystals, without zero-point energy, spin–orbit coupling, a Hubbard U or long-range dispersion forces. VASP gives the energies, forces and stresses, and our own optimiser moves the atoms and the cell, with the stress corrected for the finite cutoff."}, "values": {"volume_Å3_per_atom": 21.27, "density_g_per_cm3": 12.57, "formation_energy_eV_per_atom": -0.88, "band_gap_eV": 0.0, "magnetic_order": "none"}, "structure": {"cell": {"a": 3.75, "c": 9.076}, "sites": [["Y", "2a", 0, 0, 0], ["Au", "4e", 0, 0, 0.3351]], "relaxed_in": "PBE", "starting_structure": "a calculated one from the Materials Project", "before_relaxation": {"space_group": "I4/mmm", "cell": {"a": 3.723, "c": 9.031}, "sites": [["Y", "2a", 0, 0, 0], ["Au", "4e", 0, 0, 0.3349]]}}, "notes_on_the_results": {"notes": ["Relaxed YAu₂: space group I4/mmm, 3 atoms in the primitive cell, 21.27 Å³ per atom, 12.57 g/cm³", "Neighbours: Y has 10 Au at 3.04 Å. Au has 5 Au (1 at 2.99 and 4 at 3.07 Å) and 5 Y at 3.04 Å. The shortest Y–Y distance is 3.75 Å.", "Formation energy: −0.880 eV per atom, from hcp Y (space group P6_3/mmc) and fcc Au (space group Fm-3m).", "Magnetism: no moments. No lower state came from starting with parallel spins.", "Band gap (PBE): none, so it is a metal. The density of states at the Fermi level, averaged over about 0.1 eV, is 0.38 per eV per atom."]}, "run_times": {"this_calculation": ["VASP, PBE single point, 3 runs (3 atoms, light settings): from 16 s (400 k-points) to 31 s (400 k-points, spin-polarised) on 16 vCPUs (AMD EPYC), summing to 65 s.", "The learned potential PET-OMat, finite-difference Hessian to precondition DFT's relaxation, 2 runs (3 atoms): 8 to 13 s each on 4 vCPUs.", "VASP, PBE relaxation, 2 runs (3 atoms, 2 steps): 29 s (288 k-points) and 71 s (1,600 k-points) on 16 vCPUs (AMD EPYC).", "VASP, PBE single point with band energies (3 atoms, 864 k-points, bands at 153 k-points): 38 s on 16 vCPUs (AMD EPYC).", "Together these used 56 vCPU-minutes."]}}